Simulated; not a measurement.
{"formula": "BiAlCl6", "space_group": "P2_1/c", "property": "lattice thermal conductivity", "of": {"temperature_K": 300}, "method": {"name": "the phonons' Boltzmann equation with three-phonon, four-phonon and isotope scattering, and wave-like tunnelling between branches, on forces from r²SCAN+rVV10", "program": "The DFT code, phono3py 4.13 and FourPhonon 1.3, with our own scripts for the force constants", "known_error": "Our test against measurement left out runs that failed such a check."}, "notes": ["An element's sites are numbered in the order in which the structure lists them.", "Wavevectors q are in the reciprocal axes of the conventional cell.", "The vibrations are calculated without spin–orbit coupling, which can shift them with such heavy atoms.", "The remaining notes are on the crystal's structure and ground state.", "Without spin–orbit coupling, the gap in r²SCAN+rVV10 of a compound of Pb, Bi or Po can be far wider than the real one, as it is in PbTe and Bi₂Te₃.", "With spin–orbit coupling a gap in r²SCAN+rVV10 is usually too narrow, so it needn't be nearer the real one than the gap without."], "caution": "Some of these results are doubtful; see the notes after them.", "values": {"conductivity_W_per_m_K": null}, "structure": {"cell": {"a": 7.638, "b": 11.821, "c": 10.083, "beta": 93.3}, "sites": [["Bi", "4e", 0.1896, 0.0375, 0.1518], ["Al", "4e", 0.5014, 0.2296, 0.7769], ["Cl", "4e", 0.0171, 0.571, 0.178], ["Cl", "4e", 0.009, 0.6379, 0.5432], ["Cl", "4e", 0.2539, 0.2109, 0.6665], ["Cl", "4e", 0.2814, 0.6632, 0.8261], ["Cl", "4e", 0.4799, 0.5938, 0.1752], ["Cl", "4e", 0.506, 0.1304, 0.9555]], "relaxed_in": "r²SCAN+rVV10", "starting_structure": "a measured one from the Crystallography Open Database"}, "ground_state": {"method": "r²SCAN+rVV10", "program": "dft", "energy_above_hull_meV_per_atom": 12, "magnetic_order": "none"}, "notes_on_the_results": {"notes": ["The conductivity isn't settled, since much of the heat would pass by tunnelling between modes, which this method overestimates in a crystal of weakly bound layers, chains or molecules.", "The solution itself came to 0.37 W/(m K), as a mean over directions. That and the figures below may be far off, and count as no values. The force constants were fitted to the forces in 70 randomly displaced supercells, with Born charges found by perturbation theory with r²SCAN.", "By direction, the solution came to 0.40 W/(m K) along a, 0.38 along b and 0.32 along c, and its principal values are 0.26, 0.38 and 0.47. The lowest lies 32° from c. The lowest isn't settled, since much of it is tunnelling between modes, which this method overestimates across weakly bound layers or chains.", "The heat capacity is 1.33 MJ/(m³ K). In displacements as large as classical thermal motion's, the cubic forces are 19% of the harmonic ones. The strongest bonds set that figure, which says little of a loosely held atom. Over all the modes, most of which carry little heat, the phonons' widths are on average 7.1% of their frequencies. Four-phonon collisions make 20% of the scattering of those that carry the heat.", "Half of the heat is carried by phonons below 19 cm⁻¹, and nine tenths below 112, in a spectrum that reaches 531 and whose widest gap runs from 351 to 462. Half is carried by free paths of over 7.7 nm, in modes that hold 0.53% of the heat capacity. Half is carried by phonons that are faster than 1.2 km/s, and half by those that live longer than 5.1 ps. These medians follow whichever modes still carry the heat, so more scattering can raise them.", "By frequency, in steps of 25 cm⁻¹ from zero, the shares of the heat are 64, 17, 5, 2, 3, 1, 1, 2 and 1%, with 4% above 225. By branch, counted from the lowest at each wavevector, the first 6 carry 17, 23, 23, 7, 4 and 1%, and the other 90 together 24%.", "These are the 8 modes with the largest shares of the heat on this mesh of 175 wavevectors, each with its number of equivalent wavevectors, its frequency, speed and lifetime, and their joint share: branch 3 at q = (1/7, 0, 0), ×2, 18 cm⁻¹, 2.8 km/s, 12 ps, 4.8%; branch 3 at q = (0, 0, 1/5), ×2, 14 cm⁻¹, 2.4 km/s, 13 ps, 4.1%; branch 3 at q = (0, 1/5, 0), ×2, 16 cm⁻¹, 2.7 km/s, 11 ps, 3.8%; branch 2 at q = (0, 1/5, 0), ×2, 10 cm⁻¹, 1.8 km/s, 22 ps, 3.1%; branch 2 at q = (1/7, 0, 0), ×2, 10 cm⁻¹, 1.6 km/s, 21 ps, 2.8%; branch 2 at q = (0, 0, 1/5), ×2, 10 cm⁻¹, 1.5 km/s, 20 ps, 2.6%; branch 2 at q = (1/7, 1/5, 0), ×4, 13 cm⁻¹, 1.5 km/s, 14 ps, 2.6%; branch 4 at q = (1/7, 1/5, 0), ×4, 24 cm⁻¹, 2.4 km/s, 5.1 ps, 2.4%. The modes nearest Γ also stand for the longer waves that the mesh misses, so their shares, and those of the lowest frequencies, depend on the mesh. The four-phonon rates are sampled at random, so the lifetime and share of a mode that is scattered mostly that way can be far off.", "It would be 14% higher without four-phonon scattering, 1% higher with one isotope of each element, and the same by relaxation times. Tunnelling between modes gives 50% of it, or 0.18 W/(m K), which is left out of the shares of the heat above. Our own correction for the longest sound waves, which phono3py's mesh samples poorly, gives 9% of the conductivity. In grains of 100 nm, whose walls scatter every phonon, it is 0.35 W/(m K), or 95% as much. That includes 0.18 W/(m K) of tunnelling, which was calculated again with the walls' scattering added to the modes' widths. Of the heat in those grains, tunnelling aside, half is carried below 21 cm⁻¹ and nine tenths below 122, and the lowest three branches carry 59%. Tunnelling isn't calculated again for the mean values without four-phonon scattering and with one isotope of each element, but is held at 0.18 W/(m K).", "By the fitted force constants, the lowest optical mode at Γ is 22 cm⁻¹, with 56% of its kinetic energy on Cl (22% on Cl1 and 17% on Cl2) and 42% on Bi; and the lowest mode of the waves that double the cell, at q = (0, 1/2, 0), is 16 cm⁻¹, moving the atoms mostly along c, with 48% of its kinetic energy on Bi and 48% on Cl (12% on Cl1 and 11% on Cl2). Under 40 cm⁻¹ the fit can be off by tens of cm⁻¹, and can hide a weak instability. A mode can be low because its atoms are heavy, so these shares needn't show which atom is held most loosely.", "At 300 K its phonons are strongly damped. Heat then also shifts their frequencies, which is left out, and can change the value by a third or more.", "A separate calculation of its harmonic spectrum, by frozen waves, found no imaginary mode at its own wavevectors."]}, "run_times": {"this_property": ["Drawing of randomly displaced supercells: 3 s on 4 vCPUs (Intel Xeon).", "r²SCAN+rVV10 single point, 74 runs: from 8 s (96 atoms, 1 k-point) to 85 s (160 atoms, 2 k-points) on 16 vCPUs, summing to 26 min.", "r²SCAN DFPT permittivity and Born charges with their ground state (32 atoms, 12 k-points, further k-points of its own for the field's response): 40 s on 16 vCPUs (AMD EPYC).", "phono3py and FourPhonon, phonon Boltzmann transport with three-phonon scattering and randomly sampled four-phonon processes, after a fit of force constants to given forces (32 atoms, 175 three-phonon q-points): 11 min on 16 vCPUs (AMD EPYC).", "Together these used 10 vCPU-hours."]}}